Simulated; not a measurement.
{"formula": "K3Ca2NpSe6", "space_group": "C2/m", "property": "orbital make-up of the electronic states", "method": {"name": "r²SCAN+rVV10, with Löwdin's projections of the states", "program": "our DFT code", "known_error": "In our tests on 61 crystals, our DFT code and VASP agreed within 0.05 eV on a centre and 1 point on a share nine times in ten, but another choice of orbitals often changes a share by 10 to 60% of itself, and typically moves a centre by 0.1 eV, or by 0.3 for an early metal's d and 0.7 for a metal's p."}, "notes": ["Our DFT code projects the states on free atoms' orbitals, made orthogonal by Löwdin's method, and our own script averages over energy, so counts and shares are approximate.", "A shell's centre is the mean energy of the middle 80% of its filled states, over all its element's atoms, and its marks are the means around their 10% and 90% points. Its count includes its share of the bonds, so a formally empty shell has one too.", "Energies are from the valence-band top, and states are counted down to −12 eV, or −17 for K 3p, Np 6d and Se 4p. A shell may have gaps between its marks, so its centre is a mean and needn't be a level. Weight in a distant band can pull a mark far out, and the centre too.", "In reality the 5f states of Np are much changed by spin–orbit coupling and by correlation, which are left out, so their figures are only a rough guide.", "The shares of the highest filled and the lowest empty state are means over any states that are degenerate with them. Those within 0.3 eV can differ, since a flatter band nearby can outweigh that state.", "The rest of the states lies in shells that aren't named, such as most elements' outer s, or in no orbital, as between the atoms. Most metals' empty p shells aren't projected on, so their neighbours' counts and shares take in part of that weight.", "The empty d shell of Ca is projected on for the shares, and not for the counts.", "The d shells of Ca and Np are wide enough to take in part of the neighbours' states, so their weight in the filled states can be too high.", "These states are calculated without spin–orbit coupling, which would split Se 4p.", "The remaining notes are on the crystal's structure and ground state.", "A partly filled 5f shell has several states in r²SCAN, and a calculation can end in one that is up to 0.1 eV per atom above the lowest, with another gap and another ranking of the magnetic orders.", "The ground state's moments on neptunium are the spins alone, without the orbital moments that spin–orbit coupling brings. The real moments on neptunium, and their order, may be quite different, or they may vanish.", "r²SCAN puts the filled 5f levels of neptunium too high and the empty ones too low, so the real gap may be much wider than r²SCAN's.", "r²SCAN+rVV10 can choose the wrong magnetic order, or give one to a crystal that really has none."], "structure": {"cell": {"a": 7.295, "b": 12.642, "c": 7.943, "beta": 107.83}, "sites": [["K", "2a", 0, 0, 0], ["K", "4g", 0, 0.3277, 0], ["Ca", "4h", 0, 0.1663, 0.5], ["Np", "2d", 0, 0.5, 0.5], ["Se", "4i", 0.2575, 0, 0.7096], ["Se", "8j", 0.2265, 0.3428, 0.7084]], "relaxed_in": "r²SCAN+rVV10", "starting_structure": "a calculated one from the Alexandria database"}, "values": {"filled_shells": {"K 3p": {"electrons_per_atom": 6.0, "centre_eV": -13.06, "lower_mark_eV": -13.2, "upper_mark_eV": -12.8}, "Np 6d": {"electrons_per_atom": 2.5, "centre_eV": null, "lower_mark_eV": null, "upper_mark_eV": -1.4}, "Np 5f": {"electrons_per_atom": 3.9, "centre_eV": -0.86, "lower_mark_eV": -1.5, "upper_mark_eV": -0.1}, "Se 4p": {"electrons_per_atom": 5.0, "centre_eV": -1.36, "lower_mark_eV": -2.4, "upper_mark_eV": -0.5}}, "shares_within_0.3_eV_of_the_valence_band_top_percent": {"Np 5f": 52, "Se 4p": 45, "Ca 3d": 1, "the rest": 2}, "shares_within_0.3_eV_of_the_conduction_band_bottom_percent": {"Np 5f": 50, "Se 4p": 42, "Ca 3d": 4, "the rest": 4}, "shares_of_the_highest_filled_state_percent": {"Np 5f": 53, "Se 4p": 43, "Ca 3d": 1, "the rest": 2}, "shares_of_the_lowest_empty_state_percent": {"Np 5f": 57, "Se 4p": 33, "Ca 3d": 4, "the rest": 6}}, "ground_state": {"method": "r²SCAN+rVV10", "program": "our DFT code", "energy_above_hull_meV_per_atom": 24, "magnetic_order": "antiferromagnetic"}, "notes_on_the_results": {"notes": ["Part of Np 6d lies far down, among the s bands, which pull its lower mark down to −11.5 eV, and can pull its centre too, which comes out at −3.41 eV, so neither is given as a value.", "The highest energy at which K 3p holds most of the states is −12.92 eV, and the next band begins 0.85 eV above that."]}, "run_times": {"this_property": ["Our DFT code, r²SCAN+rVV10 single point with density of states, 4 runs (24 atoms, 288-point k-mesh for the density of states, spin-polarised): from 4.4 min to 13 min (both of those: 36 k-points) on 16 vCPUs, summing to 28 min.", "Of these, the runs added for the analysis of the shells (methods run: r²SCAN+rVV10) used 2.5 vCPU-hours.", "Of these, the runs added for the analysis of the band edges (methods run: r²SCAN+rVV10) used 4.9 vCPU-hours.", "A calculation may also rest on runs that weren't added for it."]}}